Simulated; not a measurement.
{"formula": "Ti4BC2", "space_group": "Cmcm", "property": "electric field gradients and quadrupole couplings", "method": {"name": "r²SCAN", "program": "dft", "known_error": "In our tests on 74 crystals, 83 quadrupole couplings of various elements lay typically 10% from the measured ones, and within 25% four times in five, though small ones can be far off."}, "notes": ["The gradients are for atoms at rest. Vzz is the tensor's principal value of largest size. A coupling is the size of eQVzz/h, for the isotope's tabulated quadrupole moment Q (Stone, IAEA, INDC(NDS)-0833, 2021). A site's number counts its element's sites in the structure's order."], "caution": "Some of these results are doubtful; see the notes after them.", "values": {"sites": {"Ti1": {"Vzz_1e21_V_per_m2": 7.81, "asymmetry": 0.18, "isotope": "49Ti", "quadrupole_coupling_size_MHz": 46.7, "highest_NQR_line_MHz": 9.97}, "Ti2": {"Vzz_1e21_V_per_m2": -2.36, "asymmetry": 0.61, "isotope": "49Ti", "quadrupole_coupling_size_MHz": 14.1, "highest_NQR_line_MHz": 2.9}, "Ti3": {"Vzz_1e21_V_per_m2": 1.38, "asymmetry": 0.88, "isotope": "49Ti", "quadrupole_coupling_size_MHz": 8.22, "highest_NQR_line_MHz": 1.62}, "B": {"Vzz_1e21_V_per_m2": 0.27, "asymmetry": 0.79, "Vzz_axis": "along c", "isotope": "11B", "quadrupole_coupling_size_MHz": 0.263, "highest_NQR_line_MHz": 0.144}, "C": {"Vzz_1e21_V_per_m2": -0.23, "asymmetry": 0.79}}}, "structure": {"cell": {"a": 3.076, "b": 10.133, "c": 10.384}, "sites": [["Ti", "4a", 0, 0, 0], ["Ti", "4c", 0, 0.448, 0.25], ["Ti", "8f", 0, 0.2687, 0.6161], ["B", "4c", 0, 0.1086, 0.25], ["C", "8f", 0, 0.3637, 0.0624]], "relaxed_in": "r²SCAN", "starting_structure": "a calculated one from the Alexandria database"}, "ground_state": {"method": "r²SCAN", "program": "dft", "energy_above_hull_meV_per_atom": 86, "magnetic_order": "none"}, "notes_on_the_results": {"notes": ["By Löwdin's projections, B's p orbital along the axis of Vzz holds 0.97 electrons, and the two across it 0.94 each on average. These counts move charge from anions to cations, so they compare only between sites with like neighbours, and to about 0.03 electron. In our tests an imbalance of under 0.2 electron followed the gradient poorly.", "At Ti1, Ti2, Ti3 and C, a coarser mesh of k-points may change the gradient by up to a quarter, or by 0.04 × 10²¹ V/m² where it is small.", "Where the asymmetry is near 1, Vzz's sign and axis say little."]}, "run_times": {"this_property": ["r²SCAN single point with electric field gradients, 2 runs (14 atoms): 14 s (576 k-points) and 16 s (1,176 k-points) on 16 vCPUs (Intel Xeon).", "r²SCAN single point (14 atoms, 576 k-points): 18 s on 16 vCPUs (Intel Xeon).", "Together these used 13 vCPU-minutes."]}}